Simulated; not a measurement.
{"series": "CHCHCHCHCH* → CHCHCCHCH* + H*, on the clean faces of conductors", "what_changes": "the face", "about": "These values are gathered from the members' own records, and the series may have further members that aren't given here. A pair of members is compared in the methods that have both. The methods disagree on it if two put it in opposite orders, each by more than any stated margin, and it's otherwise too close to tell if one is within that margin. Signs are counted likewise. A percentage is null where the mean size is within the margin. Agreement between methods doesn't show that they're right.", "quantities": [{"quantity": "the reaction's energy, in eV", "methods_and_checks": ["Plane-wave PAW DFT. rev-vdW-DF2 made the structures and vibrations, from starts that learned potentials proposed, and r²SCAN+rVV10, optB88-vdW and RPBE are single points on those structures. optB88-vdW is close kin to rev-vdW-DF2, so their agreement shows little, and RPBE has no dispersion, so it binds large fragments too weakly. A star marks what is adsorbed. Each fragment is alone in its cell on a clean face, where a film that grows is crowded and rough. Energies are electronic, with no zero-point energy unless they say so. Against 9 binding energies of H, O and small molecules on Ru, Rh and Ir, derived from measurements, the mean absolute error was 0.33 eV (29% of the mean size) in rev-vdW-DF2, 0.49 (43%) in r²SCAN+rVV10, 0.33 (29%) in optB88-vdW and 0.29 (25%) in RPBE. In rev-vdW-DF2, all of them were too strong. RPBE's error is mostly that of NH₃ and two alkanes, which it binds too weakly or not at all. In rev-vdW-DF2, 7 differences between them of over 0.2 eV (0.61 on average) were 25% off, and 100% had the right sign. So rev-vdW-DF2 missed our pass mark (0.2 eV and 25%, with differences under 50% off and 85% right in sign). Trends between faces are barely tested. No measured case had a halogen, a precursor or a large ligand, or was on Mo or a compound."], "members": [{"member": "C49-TiSi₂(021)", "rev-vdW-DF2": -0.9, "r²SCAN+rVV10": -1.05, "optB88-vdW": -0.9, "RPBE": -0.84}, {"member": "CoSi₂(110)", "rev-vdW-DF2": -0.68, "r²SCAN+rVV10": -0.94, "optB88-vdW": -0.63, "RPBE": -0.5}, {"member": "Ir(100)", "rev-vdW-DF2": -0.85, "r²SCAN+rVV10": -1.06, "optB88-vdW": -0.8, "RPBE": -0.77}, {"member": "Mo(110)", "rev-vdW-DF2": -0.44, "r²SCAN+rVV10": -0.53, "optB88-vdW": -0.42, "RPBE": -0.38}, {"member": "Ni(111)", "rev-vdW-DF2": -0.2, "r²SCAN+rVV10": -0.29, "optB88-vdW": -0.19, "RPBE": -0.16}, {"member": "NiSi₂(111)", "rev-vdW-DF2": -0.17, "r²SCAN+rVV10": -0.29, "optB88-vdW": -0.13, "RPBE": -0.05}, {"member": "PtSi(011)", "rev-vdW-DF2": -0.01, "r²SCAN+rVV10": -0.16, "optB88-vdW": 0.06, "RPBE": -0.07}, {"member": "Rh(100)", "rev-vdW-DF2": -0.42, "r²SCAN+rVV10": -0.47, "optB88-vdW": -0.42, "RPBE": -0.39}, {"member": "δ-Ni₂Si(100)", "rev-vdW-DF2": 0.0, "r²SCAN+rVV10": -0.23, "optB88-vdW": 0.1, "RPBE": -0.02}, {"member": "θ-CuAl₂(001)", "rev-vdW-DF2": 0.14, "r²SCAN+rVV10": 0.19, "optB88-vdW": 0.05, "RPBE": 0.01}], "agreement": {"margin": 0.05, "all methods but RPBE": {"on_each_member's_sign": {"agree": 7, "disagree": 2, "too_close_to_tell": 1}, "on_each_pair's_order": {"agree": 39, "disagree": 0, "too_close_to_tell": 6}}, "all methods": {"on_each_member's_sign": {"agree": 6, "disagree": 2, "too_close_to_tell": 2}, "on_each_pair's_order": {"agree": 37, "disagree": 0, "too_close_to_tell": 8}}, "r²SCAN+rVV10 against rev-vdW-DF2": {"on_each_member's_sign": {"agree": 8, "disagree": 0, "too_close_to_tell": 2}, "on_each_pair's_order": {"agree": 41, "disagree": 0, "too_close_to_tell": 4}, "mean_difference": -0.13, "mean_absolute_difference_as_percent_of_the_mean_size": 36.7, "mean_absolute_difference_in_changes_between_members_as_percent_of_their_mean_size": 24.7}, "optB88-vdW against rev-vdW-DF2": {"on_each_member's_sign": {"agree": 7, "disagree": 0, "too_close_to_tell": 3}, "on_each_pair's_order": {"agree": 39, "disagree": 0, "too_close_to_tell": 6}, "mean_difference": 0.025, "mean_absolute_difference_as_percent_of_the_mean_size": 11.3, "mean_absolute_difference_in_changes_between_members_as_percent_of_their_mean_size": 13.2}, "RPBE against rev-vdW-DF2": {"on_each_member's_sign": {"agree": 6, "disagree": 0, "too_close_to_tell": 4}, "on_each_pair's_order": {"agree": 38, "disagree": 0, "too_close_to_tell": 7}, "mean_difference": 0.036, "mean_absolute_difference_as_percent_of_the_mean_size": 20.5, "mean_absolute_difference_in_changes_between_members_as_percent_of_their_mean_size": 23.7}}}, {"quantity": "the barrier, as the rise from the reactants to the highest of them, the top and the products, in eV", "methods_and_checks": ["Plane-wave PAW DFT. rev-vdW-DF2 made the structures and vibrations, from starts that learned potentials proposed, and r²SCAN+rVV10, optB88-vdW and RPBE are single points on those structures. optB88-vdW is close kin to rev-vdW-DF2, so their agreement shows little, and RPBE has no dispersion, so it binds large fragments too weakly. A star marks what is adsorbed. Each fragment is alone in its cell on a clean face, where a film that grows is crowded and rough. Energies are electronic, with no zero-point energy unless they say so. Against 15 barriers of small molecules on Ru, Rh, Ir and NiAl, derived from measurements (three are those of functionals that match molecular beams, one of them RPBE), the mean absolute error was 0.41 eV (46% of the mean size) in rev-vdW-DF2, 0.50 (55%) in r²SCAN+rVV10, 0.35 (39%) in optB88-vdW and 0.16 (18%) in RPBE. On average rev-vdW-DF2 put the 7 from the gas 0.56 eV (77%) too low, the 5 splittings on the surface 0.29 eV (31%) too low and the 3 recombinations 0.28 eV (22%) too high. In rev-vdW-DF2, 29 differences between them of over 0.2 eV (0.87 on average) were 58% off, and 86% had the right sign. So rev-vdW-DF2 missed our pass mark (0.2 eV and 25%, with differences under 50% off and 85% right in sign). RPBE met it. Trends between faces are barely tested. No measured case had a halogen, a precursor or a large ligand, or was on Mo or a silicide."], "members": [{"member": "C49-TiSi₂(021)", "rev-vdW-DF2": 0.25, "r²SCAN+rVV10": 0.2, "optB88-vdW": 0.3, "RPBE": 0.38}, {"member": "CoSi₂(110)", "rev-vdW-DF2": 0.56, "r²SCAN+rVV10": 0.43, "optB88-vdW": 0.61, "RPBE": 0.61}, {"member": "Ir(100)", "note": "In DFT a rough band between a minimum of the reactants and one of the products showed no saddle above both, so the top is the highest minimum on it. ", "rev-vdW-DF2": 0.0, "r²SCAN+rVV10": 0.0, "optB88-vdW": 0.0, "RPBE": 0.0}, {"member": "Mo(110)", "rev-vdW-DF2": 0.43, "r²SCAN+rVV10": 0.4, "optB88-vdW": 0.48, "RPBE": 0.49}, {"member": "Ni(111)", "rev-vdW-DF2": 0.35, "r²SCAN+rVV10": 0.24, "optB88-vdW": 0.39, "RPBE": 0.39}, {"member": "NiSi₂(111)", "rev-vdW-DF2": 1.03, "r²SCAN+rVV10": 1.12, "optB88-vdW": 1.09, "RPBE": 1.14}, {"member": "PtSi(011)", "rev-vdW-DF2": 0.84, "r²SCAN+rVV10": 0.84, "optB88-vdW": 0.93, "RPBE": 0.95}, {"member": "Rh(100)", "rev-vdW-DF2": 0.14, "r²SCAN+rVV10": 0.14, "optB88-vdW": 0.17, "RPBE": 0.18}, {"member": "δ-Ni₂Si(100)", "rev-vdW-DF2": 0.86, "r²SCAN+rVV10": 0.69, "optB88-vdW": 0.97, "RPBE": 0.83}, {"member": "θ-CuAl₂(001)", "rev-vdW-DF2": 1.03, "r²SCAN+rVV10": 1.04, "optB88-vdW": 1.08, "RPBE": 1.01}], "agreement": {"margin": 0.05, "all methods but RPBE": {"on_each_member's_sign": {"agree": 9, "disagree": 0, "too_close_to_tell": 1}, "on_each_pair's_order": {"agree": 41, "disagree": 0, "too_close_to_tell": 4}}, "all methods": {"on_each_member's_sign": {"agree": 9, "disagree": 0, "too_close_to_tell": 1}, "on_each_pair's_order": {"agree": 41, "disagree": 0, "too_close_to_tell": 4}}, "r²SCAN+rVV10 against rev-vdW-DF2": {"on_each_member's_sign": {"agree": 9, "disagree": 0, "too_close_to_tell": 1}, "on_each_pair's_order": {"agree": 41, "disagree": 0, "too_close_to_tell": 4}, "mean_difference": -0.039, "mean_absolute_difference_as_percent_of_the_mean_size": 10.7, "mean_absolute_difference_in_changes_between_members_as_percent_of_their_mean_size": 20.1}, "optB88-vdW against rev-vdW-DF2": {"on_each_member's_sign": {"agree": 9, "disagree": 0, "too_close_to_tell": 1}, "on_each_pair's_order": {"agree": 43, "disagree": 0, "too_close_to_tell": 2}, "mean_difference": 0.053, "mean_absolute_difference_as_percent_of_the_mean_size": 9.7, "mean_absolute_difference_in_changes_between_members_as_percent_of_their_mean_size": 7.5}, "RPBE against rev-vdW-DF2": {"on_each_member's_sign": {"agree": 9, "disagree": 0, "too_close_to_tell": 1}, "on_each_pair's_order": {"agree": 42, "disagree": 0, "too_close_to_tell": 3}, "mean_difference": 0.049, "mean_absolute_difference_as_percent_of_the_mean_size": 10.7, "mean_absolute_difference_in_changes_between_members_as_percent_of_their_mean_size": 14.7}}}]}